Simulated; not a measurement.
{"material": "R-3c Ni₃C(01-12) on Fm-3m Pt(111)", "family": "joints between two conductors", "design": {"substrate": "Pt", "film": "Ni3C", "fit": 1}, "method": "One abrupt interface between two stoichiometric slabs in vacuum, at 0 K, with the film strained to the substrate. Indices are on the axes of each space group's standard setting. Each crystal was relaxed beforehand in r²SCAN+rVV10 in VASP. The learned potential PET-MAD ranked its faces and endings, and with D3 chose the arrangement, and but for magnetic metals and some other magnets set the film's thinning and inner displacements and each slab's far face, which DFT holds as they are. r²SCAN+rVV10 in our DFT code (PAW, 480 eV, dipole correction) relaxed up to 6 Å on each side of the interface, and the same atoms of each slab alone, for up to three pairs of endings. The values are those of the pair with the highest work of separation less the cost of its two cuts, which is the potential's less what the bare slabs gain in DFT.", "check_against_measurements": {"summary": "The works were compared with published values for 30 pairs. The 6 pairs of solid elements, whose values rest on estimated surface energies, were 0.27 J/m² off (root mean square), but the 24 of a metal on a carbide, nitride or boride, mostly measured as liquid drops and then raised by 28% (the median by which the solid metals' calculated surface energies exceed their liquids' measured surface tensions), were 1.3 J/m² too high on average, and their differences hardly beat predicting none (1.15 against 1.26 J/m²). The work functions of 41 faces, nearly all of elements, were 0.31 eV off, and 0.11 eV too low on average. Works between other compounds, and the distance, are unchecked. About a fifth of the library was added after this comparison: most of its magnets, ordered alloys and semimetals, every crystal of over 24 atoms, and those with Pr, Nd or a noble gas.", "properties": {"work of separation": {"bar": "missed, with an error in a change of 1.18 J/m², against a bar of 0.45 and 1.44 for predicting no change", "least_change_taken_as_resolved": "1.45 J/m²"}, "contact potential": {"bar": "missed, with an error in a change of 0.41 eV, against a bar of 0.30 and 0.82 for predicting no change", "least_change_taken_as_resolved": "0.45 eV"}}}, "warnings": ["Nothing tests how far the two crystals would react in time, or whether this interface could be grown. Other faces, endings or oxygen contents can give very different values."], "substrate": {"formula": "Pt", "space_group": "Fm-3m", "lattice_lengths_A": [3.935, 3.935, 3.935], "face": "(111)", "cells_in_the_ending": 1, "outer_planes_before_relaxing": "Pt, Pt at 2.3 Å", "bare_work_function_eV": 5.85}, "film": {"formula": "Ni3C", "space_group": "R-3c", "lattice_lengths_A": [4.548, 4.548, 12.779], "face": "(01-12)", "cells_in_the_ending": 1, "outer_planes_before_relaxing": "Ni₂, Ni₂ at 1.1 Å, C₂ at 1.7 Å, Ni₂ at 2.3 Å", "on_the_relaxed_bare_face": "each element's outermost atom lies at a depth of 0.0 Å for Ni and 1.5 Å for C", "note": "The lattice lengths are the unstrained crystal's, and the bare levels the strained film's.", "bare_work_function_eV": 4.64}, "fit": "3 cells of Ni₃C(01-12) on 10 of Pt(111), with [01-1-1] along [1-21], in 67.1 Å² and 156 atoms; the film is strained by +2.0% and −3.7% in the plane and +0.9% along its normal", "values": {"work_of_separation_J_per_m2": 4.23, "shortest_distance_across_A": 2.44, "contact_potential_eV": -1.21}, "standard_errors": {}, "definitions": {"work_of_separation_J_per_m2": "The energy to part the interface into two relaxed slabs, with the film still strained.", "shortest_distance_across_A": "The shortest distance between an atom of the substrate and one of the film.", "contact_potential_eV": "The film's work function less the substrate's, on the bare faces that join."}, "search": ["the learned potential PET-MAD, with D3's dispersion, relaxed 32 placings of 2 pairs of endings, and has a work of separation of 4.37 J/m² for this one", "Ni₃C ends, before relaxing and in one cell of its face, in Ni₂, Ni₂ at 1.1 Å, C₂ at 1.7 Å, Ni₂ at 2.3 Å"], "other_endings": ["in the same DFT with Ni₃C ending in Ni₂, C₂ at 0.6 Å, Ni₂ at 1.2 Å, Ni₂ at 2.3 Å, which ranks 1.01 J/m² behind: contact potential −0.96 eV and work of separation 3.22 J/m², with a bare work function of 4.89 eV for Ni₃C and C–Pt nearest across (its joined cell's furthest atom, of Pt, moved 0.39 Å)"], "bonding": "shortest distance across 2.44 Å (Ni–Pt, the film's atom first); contacts within 1.17 times their covalent radii and 0.7 Å of both atoms' shortest: Ni–Pt 40.3 per nm² at 2.44–3.04 Å", "structure": {"cell_A": [[0.0, 4.82, 0.0], [-13.914, 0.0, 0.0], [0.0, 0.0, 38.4]], "symbols": "Pt Pt Pt Pt Pt Pt Pt Pt Pt Pt Pt Pt Pt Pt Pt Pt Pt Pt Pt Pt Pt Pt Pt Pt Pt Pt Pt Pt Pt Pt Pt Pt Pt Pt Pt Pt Pt Pt Pt Pt Pt Pt Pt Pt Pt Pt Pt Pt Pt Pt Pt Pt Pt Pt Pt Pt Pt Pt Pt Pt Ni Ni C C Ni Ni Ni Ni Ni Ni C C Ni Ni Ni Ni Ni Ni C C Ni Ni Ni Ni Ni Ni C C Ni Ni Ni Ni Ni Ni C C Ni Ni Ni Ni Ni Ni C C Ni Ni Ni Ni Ni Ni C C Ni Ni Ni Ni Ni Ni C C Ni Ni Ni Ni Ni Ni C C Ni Ni Ni Ni Ni Ni C C Ni Ni Ni Ni Ni Ni C C Ni Ni Ni Ni Ni Ni C C Ni Ni Ni Ni", "substrate_atoms": 60, "positions_from_the_learned_potential_A": [[-9.74, 0.81, 6.55], [-11.13, 1.61, 8.84], [-8.35, 0.0, 11.1], [-9.73, 0.8, 13.35], [-11.09, 1.57, 15.63], [-11.07, 4.75, 18.04], [-11.13, 3.22, 6.55], [-12.52, 4.02, 8.84], [-9.74, 2.41, 11.1], [-11.12, 3.21, 13.35], [-12.51, 4.04, 15.6], [-12.48, 2.44, 17.75], [-6.96, 0.81, 6.55], [-8.35, 1.61, 8.84], [-5.57, 0.0, 11.1], [-6.94, 0.8, 13.35], [-8.33, 1.63, 15.59], [-8.34, 0.03, 17.75], [-8.35, 3.22, 6.55], [-9.74, 4.02, 8.84], [-6.96, 2.41, 11.1], [-8.34, 3.21, 13.34], [-9.75, 3.98, 15.63], [-9.74, 2.34, 18.05], [-4.17, 0.81, 6.55], [-5.56, 1.61, 8.84], [-2.78, 0.0, 11.1], [-4.17, 0.8, 13.35], [-5.55, 1.57, 15.66], [-5.56, 0.09, 18.23], [-5.56, 3.22, 6.55], [-6.96, 4.02, 8.84], [-4.17, 2.41, 11.1], [-5.55, 3.21, 13.36], [-6.91, 4.01, 15.61], [-6.9, 2.52, 17.94], [-1.39, 0.81, 6.55], [-2.78, 1.61, 8.84], [-0.0, 0.0, 11.1], [-1.38, 0.8, 13.36], [-2.76, 1.63, 15.62], [-2.71, 0.02, 17.82], [-2.78, 3.22, 6.55], [-4.17, 4.02, 8.84], [-1.39, 2.41, 11.1], [-2.77, 3.21, 13.34], [-4.16, 4.04, 15.62], [-4.19, 2.42, 17.84], [-12.52, 0.81, 6.55], [-13.91, 1.61, 8.84], [-11.13, 0.0, 11.1], [-12.51, 0.8, 13.34], [-0.01, 1.6, 15.63], [-0.0, 0.12, 17.97], [-13.91, 3.22, 6.55], [-1.39, 4.02, 8.84], [-12.52, 2.41, 11.1], [-13.91, 3.21, 13.35], [-1.36, 3.98, 15.66], [-1.34, 2.52, 18.22], [-6.15, 1.21, 31.85], [-5.31, 3.62, 31.85], [-4.54, 2.0, 31.53], [-2.28, 4.41, 31.53], [-3.04, 2.86, 30.94], [-3.79, 0.45, 30.94], [-6.14, 4.63, 29.77], [-5.33, 2.22, 29.77], [-3.83, 4.05, 28.7], [-3.0, 1.64, 28.7], [-2.26, 0.05, 28.1], [-4.57, 2.46, 28.1], [-5.33, 0.88, 27.5], [-6.13, 3.29, 27.5], [-3.79, 2.68, 26.42], [-3.03, 0.27, 26.42], [-6.13, 2.07, 25.33], [-5.33, 4.47, 25.33], [-4.58, 2.9, 24.74], [-2.25, 0.49, 24.74], [-3.01, 3.73, 24.17], [-3.82, 1.32, 24.17], [-6.1, 0.69, 23.06], [-5.37, 3.09, 23.05], [-3.83, 0.1, 22.02], [-3.0, 2.51, 22.02], [-2.25, 0.9, 21.38], [-4.58, 3.3, 21.39], [-5.36, 1.76, 20.64], [-6.12, 4.17, 20.74], [-3.79, 3.76, 19.83], [-3.05, 1.35, 19.83], [-10.79, 1.21, 31.85], [-9.95, 3.62, 31.85], [-9.18, 2.0, 31.53], [-6.92, 4.41, 31.53], [-7.68, 2.86, 30.94], [-8.43, 0.45, 30.94], [-10.78, 4.63, 29.77], [-9.96, 2.22, 29.77], [-8.46, 4.05, 28.7], [-7.64, 1.64, 28.7], [-6.9, 0.05, 28.1], [-9.2, 2.46, 28.1], [-9.97, 0.88, 27.5], [-10.77, 3.29, 27.5], [-8.43, 2.68, 26.42], [-7.67, 0.27, 26.42], [-10.77, 2.07, 25.33], [-9.97, 4.47, 25.33], [-9.22, 2.9, 24.74], [-6.89, 0.49, 24.74], [-7.65, 3.73, 24.17], [-8.46, 1.31, 24.17], [-10.74, 0.69, 23.05], [-10.01, 3.1, 23.05], [-8.46, 0.08, 22.0], [-7.64, 2.49, 22.02], [-6.87, 0.92, 21.39], [-9.22, 3.31, 21.38], [-10.02, 1.78, 20.68], [-10.72, 4.19, 20.68], [-8.32, 3.55, 19.82], [-7.76, 1.17, 19.83], [-1.52, 1.21, 31.85], [-0.67, 3.62, 31.85], [-13.82, 2.0, 31.53], [-11.56, 4.41, 31.53], [-12.31, 2.86, 30.94], [-13.07, 0.45, 30.94], [-1.5, 4.63, 29.77], [-0.69, 2.22, 29.77], [-13.1, 4.05, 28.7], [-12.27, 1.64, 28.7], [-11.53, 0.05, 28.1], [-13.84, 2.46, 28.1], [-0.69, 0.88, 27.5], [-1.49, 3.29, 27.5], [-13.07, 2.68, 26.42], [-12.31, 0.27, 26.42], [-1.5, 2.07, 25.33], [-0.69, 4.47, 25.33], [-13.85, 2.9, 24.74], [-11.53, 0.49, 24.74], [-12.29, 3.72, 24.17], [-13.09, 1.32, 24.17], [-1.46, 0.69, 23.05], [-0.73, 3.1, 23.06], [-13.1, 0.08, 22.02], [-12.28, 2.49, 22.01], [-11.52, 0.91, 21.39], [-13.87, 3.33, 21.38], [-0.72, 1.77, 20.73], [-1.47, 4.18, 20.64], [-12.97, 3.59, 19.84], [-12.42, 1.15, 19.83]], "relaxed_positions_A": [[-9.74, 0.81, 6.55], [-11.13, 1.61, 8.84], [-8.35, 0.0, 11.1], [-9.74, 0.8, 13.34], [-11.1, 1.59, 15.61], [-11.1, 4.73, 18.01], [-11.13, 3.22, 6.55], [-12.52, 4.02, 8.84], [-9.74, 2.41, 11.1], [-11.13, 3.21, 13.34], [-12.52, 4.04, 15.59], [-12.48, 2.41, 17.74], [-6.96, 0.81, 6.55], [-8.35, 1.61, 8.84], [-5.57, 0.0, 11.1], [-6.95, 0.8, 13.34], [-8.33, 1.63, 15.59], [-8.36, 0.0, 17.75], [-8.35, 3.22, 6.55], [-9.74, 4.02, 8.84], [-6.96, 2.41, 11.1], [-8.35, 3.21, 13.33], [-9.75, 4.0, 15.61], [-9.73, 2.33, 18.02], [-4.17, 0.81, 6.55], [-5.56, 1.61, 8.84], [-2.78, 0.0, 11.1], [-4.17, 0.79, 13.34], [-5.56, 1.57, 15.63], [-5.56, 0.07, 18.19], [-5.56, 3.22, 6.55], [-6.96, 4.02, 8.84], [-4.17, 2.41, 11.1], [-5.56, 3.2, 13.35], [-6.92, 4.01, 15.6], [-6.91, 2.5, 17.9], [-1.39, 0.81, 6.55], [-2.78, 1.61, 8.84], [0.0, 0.0, 11.1], [-1.39, 0.79, 13.35], [-2.76, 1.63, 15.61], [-2.72, -0.01, 17.81], [-2.78, 3.22, 6.55], [-4.17, 4.02, 8.84], [-1.39, 2.41, 11.1], [-2.78, 3.2, 13.34], [-4.18, 4.03, 15.62], [-4.2, 2.39, 17.83], [-12.52, 0.81, 6.55], [-13.91, 1.61, 8.84], [-11.13, 0.0, 11.1], [-12.52, 0.8, 13.33], [-0.02, 1.59, 15.6], [-0.01, 0.11, 17.94], [-13.91, 3.22, 6.55], [-1.39, 4.02, 8.84], [-12.52, 2.41, 11.1], [-13.91, 3.21, 13.35], [-1.37, 3.98, 15.63], [-1.36, 2.5, 18.18], [-6.16, 1.2, 31.83], [-5.32, 3.61, 31.83], [-4.55, 1.99, 31.52], [-2.28, 4.4, 31.51], [-3.04, 2.85, 30.93], [-3.79, 0.44, 30.93], [-6.14, 4.62, 29.75], [-5.33, 2.21, 29.75], [-3.83, 4.04, 28.69], [-3.0, 1.63, 28.69], [-2.26, 0.04, 28.09], [-4.57, 2.45, 28.09], [-5.33, 0.87, 27.49], [-6.14, 3.28, 27.49], [-3.8, 2.67, 26.41], [-3.04, 0.26, 26.41], [-6.14, 2.05, 25.31], [-5.34, 4.46, 25.31], [-4.58, 2.89, 24.72], [-2.25, 0.48, 24.72], [-3.02, 3.72, 24.16], [-3.82, 1.31, 24.16], [-6.08, 0.68, 23.04], [-5.39, 3.08, 23.03], [-3.79, 0.06, 22.01], [-3.04, 2.47, 22.01], [-2.23, 0.88, 21.37], [-4.61, 3.29, 21.37], [-5.36, 1.76, 20.57], [-6.13, 4.17, 20.72], [-3.83, 3.74, 19.82], [-3.03, 1.33, 19.82], [-10.79, 1.2, 31.83], [-9.95, 3.61, 31.83], [-9.19, 1.99, 31.52], [-6.92, 4.4, 31.51], [-7.68, 2.85, 30.93], [-8.43, 0.44, 30.93], [-10.78, 4.62, 29.75], [-9.97, 2.21, 29.75], [-8.47, 4.04, 28.69], [-7.64, 1.63, 28.69], [-6.9, 0.04, 28.09], [-9.21, 2.45, 28.09], [-9.97, 0.87, 27.49], [-10.77, 3.28, 27.49], [-8.44, 2.67, 26.41], [-7.67, 0.26, 26.41], [-10.78, 2.05, 25.31], [-9.97, 4.46, 25.31], [-9.22, 2.89, 24.72], [-6.89, 0.48, 24.72], [-7.65, 3.72, 24.15], [-8.46, 1.31, 24.15], [-10.72, 0.69, 23.03], [-10.03, 3.1, 23.03], [-8.44, 0.06, 21.99], [-7.67, 2.47, 22.01], [-6.85, 0.92, 21.37], [-9.24, 3.32, 21.37], [-10.01, 1.77, 20.66], [-10.74, 4.18, 20.66], [-8.35, 3.52, 19.81], [-7.73, 1.16, 19.82], [-1.52, 1.2, 31.83], [-0.68, 3.61, 31.83], [-13.82, 1.99, 31.52], [-11.56, 4.4, 31.51], [-12.32, 2.85, 30.93], [-13.07, 0.44, 30.93], [-1.5, 4.62, 29.75], [-0.69, 2.21, 29.75], [-13.1, 4.04, 28.69], [-12.28, 1.63, 28.69], [-11.54, 0.04, 28.09], [-13.84, 2.45, 28.09], [-0.7, 0.87, 27.49], [-1.5, 3.28, 27.49], [-13.07, 2.67, 26.41], [-12.31, 0.26, 26.41], [-1.5, 2.05, 25.31], [-0.7, 4.46, 25.31], [-13.86, 2.89, 24.72], [-11.53, 0.48, 24.72], [-12.29, 3.72, 24.15], [-13.1, 1.31, 24.15], [-1.45, 0.67, 23.03], [-0.75, 3.09, 23.04], [-13.08, 0.06, 22.01], [-12.32, 2.47, 21.99], [-11.51, 0.91, 21.37], [-13.9, 3.33, 21.37], [-0.71, 1.76, 20.7], [-1.48, 4.17, 20.56], [-13.02, 3.59, 19.82], [-12.4, 1.12, 19.82]], "largest_force_eV_per_A": 0.022}, "run_times": ["structure search with the learned potential PET-MAD and D3 (156 atoms): 203 s on 16 vCPUs (Intel Xeon).", "r²SCAN+rVV10 relaxation of a slab in our DFT code, 5 runs (60 to 156 atoms): 132 to 1,212 s each on 16 vCPUs (Intel Xeon).", "r²SCAN+rVV10 single point of a slab in our DFT code, 5 runs (60 to 156 atoms): 67 to 637 s each on 16 vCPUs (Intel Xeon)."]}